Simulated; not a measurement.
{"formula": "Sc2Zn3", "space_group": "Cmcm", "property": "orbital make-up of the electronic states", "method": {"name": "r²SCAN, with Löwdin's projections of the states", "program": "our DFT code", "known_error": "In our tests on 61 crystals, our DFT code and VASP agreed within 0.05 eV on a centre and 1 point on a share nine times in ten, but another choice of orbitals often changes a share by 10 to 60% of itself, and typically moves a centre by 0.1 eV, or by 0.3 for an early metal's d and 0.7 for a metal's p."}, "notes": ["Our DFT code projects the states on free atoms' orbitals, made orthogonal by Löwdin's method, and our own script averages over energy, so counts and shares are approximate.", "A shell's centre is the mean energy of the middle 80% of its filled states, over all its element's atoms, and its marks are the means around their 10% and 90% points. Its count includes its share of the bonds, so a formally empty shell has one too.", "In our tests against measurement (in arXiv:1505.05245 and arXiv:2007.11150), r²SCAN put the d states of Zn and Cd 1.6 to 3.2 eV too high.", "Energies are from the Fermi level, and states are counted down to −17 eV. A shell may have gaps between its marks, so its centre is a mean and needn't be a level. Weight in a distant band can pull a mark far out, and the centre too.", "Densities of states are of both spins, and are converged to about 5%, except beside narrow peaks and in dips. Those at the Fermi level are averaged over about 0.1 eV, so beside a steep edge they take in its tail.", "The rest of the states lies in shells that aren't named, such as most elements' outer s, or in no orbital, as between the atoms. Most metals' empty p shells aren't projected on, so their neighbours' counts and shares take in part of that weight.", "The d shell of Sc is wide enough to take in part of the neighbours' states, so its weight in the filled states and at the Fermi level can be too high."], "caution": "The crystal's structure or ground state is in some doubt; see the notes after the results.", "structure": {"cell": {"a": 3.254, "b": 25.725, "c": 4.284}, "sites": [["Sc", "4c", 0, 0.0739, 0.25], ["Sc", "4c", 0, 0.7879, 0.25], ["Zn", "4c", 0, 0.3802, 0.25], ["Zn", "4c", 0, 0.4764, 0.25], ["Zn", "4c", 0, 0.6729, 0.25]], "relaxed_in": "r²SCAN", "starting_structure": "a calculated one from the Alexandria database"}, "values": {"filled_shells": {"Sc 3d": {"electrons_per_atom": 2.1, "centre_eV": -1.46, "lower_mark_eV": -4.9, "upper_mark_eV": -0.2}, "Zn 3d": {"electrons_per_atom": 9.9, "centre_eV": -7.28, "lower_mark_eV": -7.7, "upper_mark_eV": -6.9}}, "states_at_the_fermi_level_per_eV_per_atom": 0.57, "mean_states_per_eV_per_atom_in_ranges_from_the_fermi_level": {"−1.5 to 0 eV": 0.64, "−0.3 to 0 eV": 0.6, "0 to 0.3 eV": 0.75, "0 to 1.5 eV": 0.66}, "shares_at_the_fermi_level_percent": {"Sc 3d": 71, "Zn 3d": 1, "the rest": 28}, "states_at_the_fermi_level_per_eV_per_atom_of_its_element": {"Sc 3d": 1.01, "Zn 3d": 0.013}}, "ground_state": {"method": "r²SCAN", "program": "our DFT code", "energy_above_hull_meV_per_atom": 34, "magnetic_order": "antiferromagnetic", "kind_of_order_is_decided_in_this_method": false}, "notes_on_the_results": {"notes": ["Within 1.5 eV of the Fermi level the density of states, per eV and atom and averaged over about 0.1 eV, is highest (0.87) at +0.30 eV. Within 1.5 eV of the Fermi level it is lowest (0.41) at the lower end of that range.", "The remaining notes are on the crystal's structure and ground state.", "The magnetic order is undecided, since the lowest states are too close to rank with confidence. DFT often gives a metal weak moments that the real one lacks, so this one's may not be real."]}, "run_times": {"this_property": ["Our DFT code, r²SCAN single point with density of states (20 atoms, 264 k-points, 900-point k-mesh for the density of states, spin-polarised): 2.0 min on 16 vCPUs (AMD EPYC)."]}}